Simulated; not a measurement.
{"formula": "Nb2C", "space_group": "Pnma", "property": "relaxed structure and ground state", "method": {"name": "r²SCAN", "program": "ABINIT 10.8.3", "in_general": "The crystal is relaxed with density functional theory in ABINIT, a plane-wave PAW code, using r²SCAN, a meta-GGA functional, with spin. DFT starts from a learned potential's guess (PET-MAD or PET-OMat) where that lies near the starting structure, and from the starting structure too where the guess goes far. A few collinear magnetic orders are tried wherever a moment survives, and the relaxation keeps the starting symmetry unless such an order lowers it. All this is at 0 K, for perfectly ordered crystals, without zero-point energy, spin–orbit coupling, a Hubbard U or long-range dispersion forces. ABINIT's PAW files are the JTH set, which was made with PBE.", "caveats": ["This is the form with its C ordered in Pnma. Other orderings have been reported."]}, "values": {"volume_Å3_per_atom": 14.06, "density_g_per_cm3": 7.79, "formation_energy_eV_per_atom": -0.588, "band_gap_eV": 0.0, "magnetic_order": "none"}, "structure": {"cell": {"a": 10.967, "b": 3.092, "c": 4.974}, "sites": [["Nb", "4c", 0.046, 0.25, 0.2461], ["Nb", "4c", 0.2034, 0.25, 0.7351], ["C", "4c", 0.3757, 0.25, 0.4906]], "relaxed_in": "r²SCAN", "starting_structure": "a calculated one from the Materials Project", "before_relaxation": {"space_group": "Pnma", "cell": {"a": 11.036, "b": 3.106, "c": 4.992}, "sites": [["Nb", "4c", 0.0463, 0.25, 0.2464], ["Nb", "4c", 0.203, 0.25, 0.7335], ["C", "4c", 0.3755, 0.25, 0.4896]]}}, "notes_on_the_results": {"notes": ["Relaxed Nb₂C: space group Pnma, 12 atoms in the primitive cell, 14.06 Å³ per atom, 7.79 g/cm³", "Neighbours: Nb1 has 3 C (2 at 2.18 and 1 at 2.21 Å) and 12 Nb at 2.98 to 3.15 Å. Nb2 has 3 C (2 at 2.18 and 1 at 2.25 Å) and 12 Nb at 2.98 to 3.15 Å. C has 6 Nb (4 at 2.18, 1 at 2.21 and 1 at 2.25 Å) [CNb₆ octahedron].", "Formation energy: −0.588 eV per atom, from bcc Nb (space group Im-3m) and graphite (space group P6_3/mmc).", "Magnetism: no moments. No lower state came from starting with parallel spins.", "Band gap (r²SCAN): none, so it is a metal. Its electrons could fill whole bands, but these overlap the next by at least 0.70 eV. The density of states at the Fermi level, averaged over about 0.1 eV, is 0.20 per eV per atom."]}, "run_times": {"this_calculation": ["ABINIT, r²SCAN single point, 4 runs (12 atoms): from 2.1 min (140 k-points, light settings) to 5.0 min (140 k-points, spin-polarised, light settings) on 16 vCPUs (Intel Xeon), summing to 13 min.", "The learned potential PET-OMat, finite-difference Hessian to precondition DFT's relaxation, 2 runs (12 atoms): 8 to 12 s each on 4 vCPUs (Intel Xeon).", "ABINIT, r²SCAN relaxation, 2 runs (12 atoms): 5.5 min (112 k-points, 3 steps) and 8.3 min (264 k-points, 2 steps) on 16 vCPUs (Intel Xeon).", "ABINIT, r²SCAN single point with band energies (12 atoms, 264 k-points, bands at 149 k-points): 10 min on 16 vCPUs (Intel Xeon).", "Together these used 10 vCPU-hours."]}}